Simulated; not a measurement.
{"formula": "BaZnO2", "space_group": "P3_121", "property": "point defect", "of": {"defect": "Ba vacancy"}, "method": {"name": "r²SCAN supercell at one k-point, searched from several starting structures in PBEsol, corrected for its size, and set against HSE06's band edges", "program": "VASP 6.6.1, with our DFT code for the band edges and the permittivity, and pydefect 0.10.1 for the correction", "known_error": "This sort of defect wasn't checked systematically, but donors' levels deeper than 0.1 eV were 0.4 eV from measured ones on average, and anion vacancies' 0.6 eV, and localised holes were up to 0.8 eV too deep; formation energies were 0.5 eV off for Schottky and Frenkel pairs, nearly all in halides, and a like calculation of neutral oxygen vacancies was 0.8 eV off."}, "notes": ["Charges from +2 to −2 were calculated, in a supercell of 72 atoms whose images lie 10.2 Å apart. There, at one mean-value k-point, away from Γ, VASP relaxed 24 defect structures with PBEsol, and then, with r²SCAN, the best at each charge that the defect held. A relaxation stops, often at its first step in the second functional, once it is predicted to gain under 4 meV more in the first or 8 meV in the second, and that gain is counted. One that runs out of steps may have up to 50 meV left. The size correction (after Kumagai and Oba) uses a static permittivity of 13.2 to 14.4 by axis.", "At a charge of 0 or above, the vacancy's holes can bond the anions around it in many ways. So further starting structures brought those anions together, or moved one towards the empty site. The most promising new structures, if any, were also relaxed in r²SCAN, and count where it finds them clearly lower. A still lower one isn't ruled out.", "The remaining notes are on the crystal's structure and ground state.", "The gap in r²SCAN is typically 20 to 30% too narrow, by our tests."], "caution": "Some of these results are doubtful; see the notes after them.", "structure": {"cell": {"a": 5.88, "c": 6.729}, "sites": [["Ba", "3a", 0.3458, 0, "1/3"], ["Zn", "3b", 0.4162, 0, "5/6"], ["O", "6c", 0.1269, 0.7035, 0.9592]], "relaxed_in": "r²SCAN", "starting_structure": "a measured one from the Crystallography Open Database"}, "values": {"host_band_gap_eV": 3.94, "stable_charges": [0, -1, -2], "further_charges_may_be_stable": true, "transition_levels": [{"charges": "0/-1", "above_valence_band_eV": null, "below_conduction_band_eV": null}, {"charges": "-1/-2", "above_valence_band_eV": 1.0, "below_conduction_band_eV": 2.93, "kind": "hole localised at the defect"}], "formation_energy_with_fermi_level_at_valence_band_top_eV": {"0": null, "-1": 4.36, "-2": 5.36}, "formation_energy_with_fermi_level_in_mid_gap_eV": 1.42, "growth_for_these_energies": {"favours_the_defect": "most", "chemical_potentials_from_elements_at_0_K_eV": {"Ba": -4.68}, "in_equilibrium_with": ["O₂ gas at 1000 K and 1 bar", "solid ZnO from the Materials Project"]}, "opposite_growth": {"chemical_potentials_from_elements_at_0_K_eV": {"Ba": -2.38}, "in_equilibrium_with": ["solid Ba₂ZnO₃ from the Materials Project", "solid BaZn₁₃ from the Materials Project"], "adds_to_formation_energy_eV": 2.3}, "unpaired_electrons": {"-1": 1, "-2": 0}}, "ground_state": {"method": "r²SCAN", "program": "our DFT code", "energy_above_hull_meV_per_atom": 0, "magnetic_order": "none"}, "notes_on_the_results": {"notes": ["Aligned by the mean electrostatic potential, HSE06's valence-band top lies 0.83 eV below r²SCAN's, and its conduction-band bottom 0.29 eV above r²SCAN's, whose gap is 2.82 eV with the supercell's settings. Unless it is said below, a deep level stays put while those edges move, so its depth changes by that edge's shift.", "The level (0/−1) isn't given: a further hole may well be held like the one before it, but this method can't show how deeply. At the level (−1/−2) the hole is localised on a single O (one with 3 Ba and 2 Zn neighbours). Its energy is taken from the orbital that it empties, in the distorted cell with that orbital filled, since r²SCAN would spread it out, and moves with the valence-band top from r²SCAN to HSE06. In our tests holes that spread this far over their neighbours came out 0.2 to 0.3 eV too deep in a cell of the usual size. It isn't known whether the defect can turn positive.", "At a charge of −2, its 6 nearest O (at first 2.66 to 2.96 Å away) move about 0.25 Å outwards, and its 2 nearest Zn (at first 3.19 Å away) move about 0.1 Å inwards. At a charge of −1 the defect has the localised hole. 41% of its orbital is on one O, with 14% on one Zn and 11% on another O nearby. The first O's 2 bonds to Zn, of 1.90 to 1.96 Å, change by between −0.02 and +0.05 Å, and its 3 bonds to Ba, of 2.61 to 2.89 Å, lengthen by between 0.06 and 0.13 Å.", "At a charge of 0 it or the atoms near it can rearrange, but the best such structure that was found misses being stable by 0.46 eV where it comes nearest: one O atom nearby moves 1.9 Å, and then has 1 O at 1.52 Å.", "The following capture's numbers are only for information, and aren't settled, since the carrier is loosely trapped, and in GaN such a one's emission came out 0.8 eV too low. At a charge of −1 the defect can capture an electron from the conduction-band bottom, which frees 2.93 eV. The atoms then move, by 2.5 amu^½ Å in mass-weighted distance, and give 0.62 eV to phonons, so the emission peaks at 2.31 eV. Of that relaxation, 0.30 eV is the correction for the cell's size, mostly for the ions' polarisation beyond it. The motion and its forces are only those within the cell. By the forces that set off that motion, the phonons' mean energy is 51 meV, and so the Huang–Rhys factor is 12. That makes the band 0.42 eV wide at half its height in the cold, and 0.48 eV at 300 K. The two states' parabolas cross 2.1 eV up, which is the classical barrier to capture without light. Any error in HSE06's gap passes into these energies.", "These further numbers aren't settled. By r²SCAN's own states, at +2, +1, 0, −1 and −2, without the trapped one, (0/−2) lies 0.36 eV above the valence-band top, and the metastable (0/−1) lies 0.39 eV above the valence-band top. A carrier in a wide orbital is counted from its band edge there, and moves with it from r²SCAN to HSE06. The energy of so spread a hole depends on the cell. At its one k-point, the perfect crystal's highest filled level lies 0.04 eV below the valence-band top.", "Whether the perfect crystal traps a hole as deeply isn't known.", "These numbers aren't settled, and are only for information. With the Fermi level at the valence-band top, the formation energy came out at 4.18 eV or less at a charge of 0. A bound isn't a run's energy, but that of the next charge with a weakly bound carrier added.", "With the Fermi level at the valence-band top, the formation energy is 4.79 eV at a charge of +2 and 7.24 eV at +1. By these runs those charges are never stable, and in a larger cell the defect may not keep them.", "O₂ is taken as no richer than at 1000 K and 1 bar, and all else is at 0 K. With the Fermi level less than 1.26 eV below the conduction-band bottom its energy is below zero, so it would form until it had pushed the Fermi level back.", "Only the nearest neighbours are listed, so longer bonds may be left out. HSE06 often makes so wide a gap too narrow, by a few tenths of an eV or, in the widest, by over 2 eV, so levels may lie further from one edge or both than is given, and one just inside the true gap may be missed. The edges' error also passes into the formation energies of charged states, and of those with a shallow or localised carrier."]}, "run_times": {"this_property": ["Our DFT code, r²SCAN single point (12 atoms, 4×4×4 k-mesh): 11 s on 4 vCPUs (Intel Xeon Platinum 8488C).", "Our DFT code, HSE06 single point with band energies (12 atoms, 4×4×4 k-mesh, bands at 1 k-point): 26 s on 16 vCPUs (AMD EPYC).", "Our DFT code, r²SCAN single point with band energies (12 atoms, 5×5×5 k-mesh, bands at 4 k-points): 8 s on 4 vCPUs (AMD EPYC 9R45).", "Our DFT code, r²SCAN DFPT Γ-point phonons, permittivity and Born charges with their ground state (12 atoms, 100 k-points, further k-points of its own for the field's response): 86 s on 4 vCPUs (AMD EPYC 9R45).", "pydefect, finite-size charge corrections, 30 runs: 1 to 8 s each on 4 vCPUs, summing to 90 s.", "Its runs, timed or not, include those on the perfect crystal, and any on an element, but not those behind its hull of competing phases."]}}